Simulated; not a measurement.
{"formula": "BaRhPdIn2", "space_group": "P4/nmm", "property": "relaxed structure and formation energy", "method": {"name": "r²SCAN", "program": "dft", "known_error": "On alloys and other crystals with few anions or none in our tests, it missed measured formation enthalpies by 0.05 eV per atom and volumes by 1.5% on average. Its competing phases and elements may have used any of our builds. Put on one zero, their energies agreed within 0.13 meV per atom in nine of ten, but about one magnetic run in fifty ended in another state."}, "notes": ["A learned potential took the relaxation's first steps, and DFT finished it. No distortion of lower symmetry was looked for, except any that an order of spins or orbitals brings, so the crystal may be unstable against one.", "The hull is built from a list of measured and predicted phases of these elements, in the same method. Most of those were relaxed by a learned potential and then loosely by DFT, which in a few left the potential's cell as it was.", "In our tests the cohesive energies of 22 transition metals missed by 0.4 eV per atom on average, and a compound carries its elements' errors in proportion.", "The states at the Fermi level are averaged over about 0.1 eV.", "A label such as In1 counts that element's sites, in the structure's order.", "Our list of phases has no other structure of this formula, so none was compared."], "structure": {"origin_choice": 2, "cell": {"a": 4.802, "c": 10.491}, "sites": [["Ba", "2c", 0.25, 0.25, 0.2391], ["Rh", "2c", 0.25, 0.25, 0.6199], ["Pd", "2a", 0.75, 0.25, 0], ["In", "2b", 0.75, 0.25, 0.5], ["In", "2c", 0.25, 0.25, 0.8763]], "relaxed_in": "r²SCAN", "before_relaxation": {"source": "a calculated one from the Open Quantum Materials Database", "space_group": "P4/nmm", "origin_choice": 2, "cell": {"a": 4.832, "c": 10.66}, "sites": [["Ba", "2c", 0.25, 0.25, 0.2402], ["Rh", "2c", 0.25, 0.25, 0.621], ["Pd", "2a", 0.75, 0.25, 0], ["In", "2b", 0.75, 0.25, 0.5], ["In", "2c", 0.25, 0.25, 0.8765]]}}, "values": {"formation_energy_eV_per_atom": -0.586, "energy_above_hull_meV_per_atom": 33, "cohesive_energy_eV_per_atom": 3.86, "band_gap_eV": 0.0, "states_at_fermi_level_per_eV_per_atom": 0.57, "unenhanced_sommerfeld_coefficient_mJ_per_K2_per_mol_of_atoms": 1.33, "density_g_per_cm3": 7.91, "volume_Å3_per_atom": 24.19, "magnetic_order": "none", "dimensions_of_bonding": 3, "is_polar": false, "nearest_neighbours_Å": {"Rh–In": 2.69, "Pd–In": 2.73, "Ba–Pd": 3.47}, "neighbours": {"Ba": "4 Pd at 3.47 Å, 9 In (4 at 3.61, 4 at 3.64 and 1 at 3.81 Å) and 4 Rh at 3.70 Å", "Rh": "5 In (1 at 2.69 and 4 at 2.71 Å) and 4 Ba at 3.70 Å", "Pd": "4 In at 2.73 Å, 4 Pd at 3.40 Å and 4 Ba at 3.47 Å", "In1": "4 Rh at 2.71 Å, 4 In at 3.40 Å and 4 Ba at 3.64 Å", "In2": "1 Rh at 2.69 Å, 4 Pd at 2.73 Å and 5 Ba (4 at 3.61 and 1 at 3.81 Å)"}, "lowest_mixture_of_other_formulas": [{"formula": "BaPd2In", "space_group": "Pmmn", "share_of_atoms": 0.4, "formation_energy_eV_per_atom": -0.701, "structure_is_from": "OQMD"}, {"formula": "BaRhIn2", "space_group": "Cmcm", "share_of_atoms": 0.4, "formation_energy_eV_per_atom": -0.59, "structure_is_from": "the Materials Project"}, {"formula": "RhIn", "space_group": "Pm-3m", "share_of_atoms": 0.2, "formation_energy_eV_per_atom": -0.515, "structure_is_from": "the Materials Project"}], "energy_above_that_mixture_meV_per_atom": 33}, "notes_on_the_results": {"notes": ["The formation energy is relative to bcc Ba, fcc Rh, fcc Pd (ferromagnetic in r²SCAN, unlike the real metal; the moments lower that metal by about 10 meV per Pd atom) and tetragonal In.", "No lower state came from starting with parallel or opposed spins."]}, "run_times": {"relaxation_and_ground_state": ["The learned potential PET-MAD, first guess at the structure, which DFT may not use (10 atoms): 15 s on 4 vCPUs (AMD EPYC).", "r²SCAN single point, 9 runs: from 12 s (10 atoms, 128 k-points, light settings) to 38 s (20 atoms, 64 k-points, spin-polarised, light settings) on 4 vCPUs (AMD EPYC), summing to 3.4 min.", "r²SCAN single point, 2 runs (20 atoms, 64 k-points, spin-polarised, light settings): 20 to 23 s each on 16 vCPUs (AMD EPYC).", "r²SCAN relaxation (10 atoms, 192 k-points, 5 steps): 11 s on 16 vCPUs (AMD EPYC).", "r²SCAN single point with band energies (10 atoms, 192 k-points, bands at 121 k-points): 16 s on 16 vCPUs (AMD EPYC).", "Together these used 33 vCPU-minutes."]}}